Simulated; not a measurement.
{"formula": "Cu2CdGeS4", "space_group": "Pmn2_1", "property": "relaxed structure and ground state", "method": {"name": "BLYP", "program": "dft", "in_general": "The crystal is relaxed with density functional theory in a plane-wave PAW code, using BLYP, a GGA functional, with spin. DFT starts from a learned potential's guess (PET-MAD or PET-OMat) where that lies near the starting structure, and from the starting structure too where the guess goes far. A few collinear magnetic orders are tried wherever a moment survives, and the relaxation keeps the starting symmetry unless such an order lowers it. All this is at 0 K, for perfectly ordered crystals, without zero-point energy, spin–orbit coupling, a Hubbard U or long-range dispersion forces."}, "structure": {"cell": {"a": 7.93, "b": 6.777, "c": 6.486}, "sites": [["Cu", "4b", 0.2499, 0.1703, 0], ["Cd", "2a", 0, 0.3422, 0.499], ["Ge", "2a", 0, 0.6762, 0.9973], ["S", "2a", 0, 0.3447, 0.9027], ["S", "2a", 0, 0.7013, 0.3558], ["S", "4b", 0.231, 0.8443, 0.8652]], "relaxed_in": "BLYP", "starting_structure": "a measured one from the Crystallography Open Database", "before_relaxation": {"space_group": "Pmn2_1", "cell": {"a": 7.692, "b": 6.555, "c": 6.299}, "sites": [["Cu", "4b", 0.248, 0.176, 0], ["Cd", "2a", 0, 0.348, 0.495], ["Ge", "2a", 0, 0.679, 0.99], ["S", "2a", 0, 0.351, 0.894], ["S", "2a", 0, 0.699, 0.338], ["S", "4b", 0.226, 0.844, 0.859]]}}, "values": {"volume_Å3_per_atom": 21.79, "density_g_per_cm3": 4.2, "formation_energy_eV_per_atom": -0.438, "band_gap_eV": 0.05, "least_direct_gap_eV": 0.05, "magnetic_order": "none"}, "measured": ["Measured at an unlisted temperature: a = 7.692 Å, b = 6.555 Å and c = 6.299 Å (Parthé et al., Acta Crystallographica B 25, 1164, 1969; COD 2107119). The relaxed volume is 9.8% larger. In the measured cell, the relaxed fractional coordinates put every atom within 0.08 Å of its measured place."], "notes_on_the_results": {"notes": ["Relaxed Cu₂CdGeS₄: space group Pmn2_1, 16 atoms in the primitive cell, 21.79 Å³ per atom, 4.20 g/cm³", "Neighbours: Cu has 4 S (1 at 2.36, 2 at 2.38 and 1 at 2.39 Å) [CuS₄ tetrahedron, angles 104 to 114°]. Cd has 4 S (1 at 2.61, 1 at 2.62 and 2 at 2.63 Å) [CdS₄ tetrahedron]. Ge has 4 S (2 at 2.32 and 2 at 2.33 Å) [GeS₄ tetrahedron, angles 104 to 112°]. S1 has 1 Ge at 2.33 Å, 2 Cu at 2.39 Å and 1 Cd at 2.62 Å. S2 has 1 Ge at 2.33 Å, 2 Cu at 2.36 Å and 1 Cd at 2.61 Å. S3 has 1 Ge at 2.32 Å, 2 Cu at 2.38 Å and 1 Cd at 2.63 Å. The shortest Cu–Cd distance is 3.85 Å, Cu–Ge 3.89 Å, Cd–Ge 3.95 Å and Cu–Cu 3.96 Å.", "Formation energy: −0.438 eV per atom, from fcc Cu (space group Fm-3m), hcp Cd (space group P6_3/mmc), Ge (space group Fd-3m) and orthorhombic S₈ (space group Fddd).", "Magnetism: no moments. No lower state came from starting with parallel spins.", "Band gap (BLYP): 0.05 eV, direct, at Γ."]}, "run_times": {"this_calculation": ["BLYP single point, 5 runs (16 atoms): from 13 s (36 k-points, spin-polarised) to 38 s (280 k-points) on 4 vCPUs (AMD EPYC), summing to 1.9 min.", "BLYP relaxation (16 atoms, 72 k-points, 6 steps): 22 s on 4 vCPUs (AMD EPYC).", "BLYP relaxation (16 atoms, 120 k-points, 2 steps): 12 s on 16 vCPUs (Intel Xeon).", "BLYP single point with band energies (16 atoms, 150 k-points, bands at 142 k-points): 19 s on 16 vCPUs (AMD EPYC).", "BLYP single point with band energies, 2 runs (16 atoms, 150 k-points, bands at 4 k-points): 33 to 36 s each on 4 vCPUs (AMD EPYC).", "Together these used 22 vCPU-minutes."]}}